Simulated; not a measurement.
{"formula": "Sc3Ni3In", "space_group": "Cmcm", "property": "electric field gradients and quadrupole couplings", "method": {"name": "r²SCAN", "program": "our DFT code", "known_error": "In our tests on 74 crystals, 83 quadrupole couplings of various elements lay typically 10% from the measured ones, and within 25% four times in five, though small ones can be far off."}, "notes": ["The gradients are for atoms at rest. Vzz is the tensor's principal value of largest size. A coupling is the size of eQVzz/h, for the isotope's tabulated quadrupole moment Q (Stone, IAEA, INDC(NDS)-0833, 2021). A site's number counts its element's sites in the structure's order.", "Spin–orbit coupling is left out, which can move the gradients at and beside In. In our tests it moved some heavy elements' by next to nothing, and Bi's in Bi₂Se₃ by over half."], "caution": "Some of these results are doubtful; see the notes after them.", "values": {"sites": {"Sc1": {"Vzz_1e21_V_per_m2": -0.9, "asymmetry": 0.37, "isotope": "45Sc", "quadrupole_coupling_size_MHz": 4.76, "highest_NQR_line_MHz": 1.01}, "Sc2": {"Vzz_1e21_V_per_m2": 1.58, "asymmetry": 0.3, "isotope": "45Sc", "quadrupole_coupling_size_MHz": 8.39, "highest_NQR_line_MHz": 1.78}, "Ni1": {"Vzz_1e21_V_per_m2": 3.19, "asymmetry": 0.27, "isotope": "61Ni", "quadrupole_coupling_size_MHz": 12.5, "highest_NQR_line_MHz": 6.32}, "Ni2": {"Vzz_1e21_V_per_m2": 4.6, "asymmetry": 0.71, "isotope": "61Ni", "quadrupole_coupling_size_MHz": 18.0, "highest_NQR_line_MHz": 9.74}, "In": {"Vzz_1e21_V_per_m2": 20.3, "asymmetry": 0.4, "Vzz_axis": "at 90° to its shortest bond (to Ni)", "isotope": "115In", "quadrupole_coupling_size_MHz": 379, "highest_NQR_line_MHz": 62.3}}}, "structure": {"cell": {"a": 4.233, "b": 9.114, "c": 12.342}, "sites": [["Sc", "4c", 0, 0.0274, 0.25], ["Sc", "8f", 0, 0.3072, 0.1084], ["Ni", "4c", 0, 0.7476, 0.25], ["Ni", "8f", 0, 0.398, 0.5976], ["In", "4a", 0, 0, 0]], "relaxed_in": "r²SCAN", "starting_structure": "a guess, made by putting other elements into a known structure and scaling its cell"}, "ground_state": {"method": "r²SCAN", "program": "our DFT code", "energy_above_hull_meV_per_atom": 70, "magnetic_order": "none"}, "notes_on_the_results": {"notes": ["By Löwdin's projections, In's p orbital along the axis of Vzz holds 0.91 electrons, and the two across it 1.02 each on average. These counts move charge from anions to cations, so they compare only between sites with like neighbours, and to about 0.03 electron. In our tests an imbalance of under 0.2 electron followed the gradient poorly.", "The gradient at Ni1 and Ni2 is less sure than the known error says. In our repeats of gradients over 0.3 × 10²¹ V/m² that passed our other checks, our DFT code's and VASP's sizes differed by over a quarter at 17 of 48 sites of Ni and 12 of 44 of Ir, against 4% of all others.", "At Sc1, Sc2, Ni1 and Ni2, a coarser mesh of k-points may change the gradient by up to a quarter, or by 0.04 × 10²¹ V/m² where it is small."]}, "run_times": {"this_property": ["Our DFT code, r²SCAN single point with electric field gradients, 2 runs (14 atoms): 20 s (384 k-points) and 41 s (864 k-points) on 16 vCPUs (Intel Xeon).", "Our DFT code, r²SCAN single point (14 atoms, 384 k-points): 36 s on 16 vCPUs (Intel Xeon).", "Together these used 26 vCPU-minutes."]}}